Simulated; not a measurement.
{"formula": "YPt2Cu3", "space_group": "Imm2", "property": "relaxed structure and formation energy", "method": {"name": "r²SCAN", "program": "our DFT code", "known_error": "On alloys and other crystals with few anions or none in our tests, it missed measured formation enthalpies by 0.05 eV per atom and volumes by 1.5% on average. Its competing phases and elements may have used one too. Put on one zero, their energies agreed within 0.13 meV per atom in nine of ten, but about one magnetic run in fifty ended in another state."}, "notes": ["A learned potential took the relaxation's first steps, and DFT finished it. No distortion of lower symmetry was looked for, except any that an order of spins or orbitals brings, so the crystal may be unstable against one.", "The values with spin–orbit coupling rest on a further run, with no atom moved. All the others leave it out. In our tests on six compounds, our DFT code and VASP differed by 0.01 eV per atom on average in the coupling's effect on the formation energy.", "The hull is built from a list of measured and predicted phases of these elements, in the same method. Most of those were relaxed by a learned potential and then loosely by DFT, which in a few left the potential's cell as it was.", "In our tests the cohesive energies of 22 transition metals missed by 0.4 eV per atom on average, and a compound carries its elements' errors in proportion.", "The states at the Fermi level are averaged over about 0.1 eV.", "A label such as Cu1 counts that element's sites, in the structure's order.", "The formation energy is relative to hcp Y (ferromagnetic in r²SCAN, unlike the real metal; the moments lower it by about 40 meV per atom), fcc Pt and fcc Cu."], "caution": "Some of these results are doubtful; see the notes after them.", "structure": {"cell": {"a": 4.815, "b": 5.457, "c": 7.215}, "sites": [["Y", "2a", 0, 0, 0], ["Pt", "4d", 0, 0.2472, 0.3597], ["Cu", "2b", 0, 0.5, 0.7816], ["Cu", "4c", 0.2498, 0, 0.6092]], "relaxed_in": "r²SCAN", "before_relaxation": {"source": "a calculated one, made by putting other elements into a structure from the Materials Project or the Crystallography Open Database and relaxing it with the learned potential PET-OMat", "space_group": "Imm2", "cell": {"a": 4.877, "b": 5.464, "c": 7.228}, "sites": [["Y", "2a", 0, 0, 0], ["Pt", "4d", 0, 0.2474, 0.362], ["Cu", "2b", 0, 0.5, 0.7711], ["Cu", "4c", 0.25, 0, 0.6113]]}}, "values": {"formation_energy_eV_per_atom": -0.587, "energy_above_hull_meV_per_atom": 21, "cohesive_energy_eV_per_atom": 5.11, "band_gap_eV": 0.0, "states_at_fermi_level_per_eV_per_atom": 0.22, "unenhanced_sommerfeld_coefficient_mJ_per_K2_per_mol_of_atoms": 0.51, "density_g_per_cm3": 11.73, "volume_Å3_per_atom": 15.8, "magnetic_order": "none", "formation_energy_with_spin_orbit_eV_per_atom": -0.572, "band_gap_with_spin_orbit_eV": 0.0, "states_at_fermi_level_with_spin_orbit_per_eV_per_atom": 0.22, "dimensions_of_bonding": 3, "is_polar": true, "nearest_neighbours_Å": {"Cu–Cu": 2.41, "Pt–Cu": 2.55, "Y–Pt": 2.93}, "neighbours": {"Y": "6 Pt (2 at 2.93 and 4 at 2.95 Å) and 10 Cu (2 at 3.07, 4 at 3.09 and 4 at 3.15 Å)", "Pt": "7 Cu (6 at 2.55 to 2.82 and 1 at 3.34 Å), 2 Pt at 2.70 and 2.76 Å and 3 Y (1 at 2.93 and 2 at 2.95 Å) [icosahedron]", "Cu1": "6 Cu (2 at 2.65 and 4 at 3.23 Å), 6 Pt (4 at 2.82 and 2 at 3.34 Å) and 4 Y at 3.15 Å", "Cu2": "5 Cu (2 at 2.41, 1 at 2.65 and 2 at 3.23 Å), 4 Pt (2 at 2.55 and 2 at 2.57 Å) and 3 Y (1 at 3.07 and 2 at 3.09 Å) [distorted icosahedron]"}, "lowest_mixture_of_other_formulas": [{"formula": "YPt2", "space_group": "Cmcm", "share_of_atoms": 0.5, "formation_energy_eV_per_atom": -1.216, "structure_is_from": "our own calculations"}, {"formula": "Cu", "share_of_atoms": 0.5}], "energy_above_that_mixture_meV_per_atom": 21}, "notes_on_the_results": {"notes": ["The YPt₂ in the mixture lies 45 meV per atom below a measured form, which is in space group Fd-3m (COD 2310882).", "Another structure of this formula, one from OQMD in space group P6/mmm, lies 4 meV per atom below the crystal, which counts as a tie, and has nearly the same volume.", "No lower state came from starting with parallel spins.", "Its electrons could fill whole bands, but these overlap the next by at least 1.48 eV."]}, "run_times": {"relaxation_and_ground_state": ["Our DFT code, r²SCAN single point, 5 runs (6 atoms): from 13 s (384 k-points, light settings) to 29 s (10×10×10 k-mesh) on 4 vCPUs (AMD EPYC), summing to 98 s.", "Our DFT code, r²SCAN relaxation (6 atoms, 384 k-points, 5 steps): 23 s on 4 vCPUs (AMD EPYC).", "Our DFT code, r²SCAN single point with band energies (6 atoms, 8×8×8 k-mesh, bands at 348 k-points): 14 s on 16 vCPUs (AMD EPYC).", "Our DFT code, r²SCAN single point with density of states (6 atoms, 192 k-points, 1,536-point k-mesh for the density of states): 26 s on 4 vCPUs (AMD EPYC).", "Our DFT code, r²SCAN+SOC single point with density of states (6 atoms, 192 k-points, 1,536-point k-mesh for the density of states): 29 s on 16 vCPUs (AMD EPYC).", "Together these used 21 vCPU-minutes."]}}